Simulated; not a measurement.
{"formula": "Sr3Ga2GeSi", "space_group": "Imm2", "property": "band gap", "method": {"name": "HSE06, without phonons or spin–orbit coupling", "program": "dft", "known_error": "In our tests HSE06 closed several narrow gaps, of up to 0.3 eV, and an optical one of 0.75 eV. A zero can also be false where the real crystal has a lower symmetry."}, "structure": {"cell": {"a": 4.185, "b": 4.795, "c": 18.969}, "sites": [["Sr", "2a", 0, 0, 0], ["Sr", "2a", 0, 0, 0.3658], ["Sr", "2b", 0, 0.5, 0.6823], ["Ga", "2b", 0, 0.5, 0.1176], ["Ga", "2b", 0, 0.5, 0.2464], ["Ge", "2a", 0, 0, 0.822], ["Si", "2a", 0, 0, 0.5454]], "relaxed_in": "r²SCAN", "starting_structure": "a calculated one from the Open Quantum Materials Database"}, "values": {"band_gap_eV": 0.0}, "ground_state": {"method": "r²SCAN", "program": "dft", "energy_above_hull_meV_per_atom": 0, "band_gap_eV": 0.0, "magnetic_order": "none"}, "run_times": {"this_property": ["HSE06 single point with band energies (7 atoms, 144 k-points, bands at 7 k-points): 33 s on 16 vCPUs (AMD EPYC)."]}}